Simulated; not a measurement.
{"formula": "V2O5", "space_group": "P2_1/m", "property": "point defect", "of": {"defect": "Cl on O's site", "site": ["O", "2e", 0.6765, 0.25, 0.0038]}, "method": {"name": "r²SCAN+rVV10 supercell at one k-point, searched from several starting structures in PBEsol, relaxed in VASP, given its energies by single points in our DFT code, corrected for its size, and set against HSE06's band edges", "program": "VASP 6.6.1 for the supercells' structures, with our DFT code for their energies, our DFT code for the band edges and the permittivity, and pydefect 0.10.1 for the correction", "known_error": "Twenty donors' levels were 0.15 eV from measured ones on average, but the seven deeper than 0.1 eV were 0.4 off and the worst 1.4; formation energies were 0.5 eV off for Schottky and Frenkel pairs, nearly all in halides, and a like calculation of neutral oxygen vacancies was 0.8 eV off. All those tests but the oxygen vacancies' had VASP's energies for the supercells, and not our DFT code's. The cells weren't relaxed again in our DFT code, which would usually change the energies only slightly."}, "notes": ["Charges from +1 to −1 were calculated, in a supercell of 84 atoms whose images lie 10.0 Å apart. There, at one mean-value k-point, away from Γ, VASP relaxed ten defect structures with PBEsol, and then, with r²SCAN+rVV10, the best at each charge that the defect held. A relaxation stops, often at its first step in the second functional, once it is predicted to gain under 4 meV more in the first or 8 meV in the second, and that gain is counted. One that runs out of steps may have up to 50 meV left. The size correction (after Kumagai and Oba) uses a static permittivity of 6 to 48 by axis. Of three sites it is on the one that is lowest at a charge of +1, by 1.00 and 2.43 eV in PBEsol. Its other charges were started only there, and on another site its levels may differ. Of the five sites that O has, only three were calculated.", "Only the nearest neighbours are listed, so longer bonds may be left out. In such a compound of V, HSE06's gap may be too wide as well as too narrow, and the levels' depths err with it. The edges' error also passes into the formation energies of charged states, and of those with a shallow or localised carrier.", "The remaining notes are on the crystal's structure and ground state.", "The measured crystal that matches it was made under high pressure, and may be only metastable at normal pressure.", "A real form can lie above another if it is made at high pressure or temperature. DFT can also misrank two forms, as r²SCAN puts rutile above anatase, and hcp Co above bcc.", "The gap in r²SCAN+rVV10 is typically 20 to 30% too narrow, by our tests."], "caution": "Some of these results are doubtful; see the notes after them.", "structure": {"cell": {"a": 6.261, "b": 3.537, "c": 7.043, "beta": 90.46}, "sites": [["V", "2e", 0.1953, 0.25, 0.4002], ["V", "2e", 0.742, 0.25, 0.2181], ["O", "2e", 0.0369, 0.25, 0.1983], ["O", "2e", 0.261, 0.25, 0.6958], ["O", "2e", 0.4397, 0.25, 0.3242], ["O", "2e", 0.6765, 0.25, 0.0038], ["O", "2e", 0.8542, 0.25, 0.5325]], "relaxed_in": "r²SCAN+rVV10", "starting_structure": "a measured one from the Crystallography Open Database"}, "values": {"host_band_gap_eV": 2.89, "stable_charges": [1, 0], "further_charges_may_be_stable": true, "transition_levels": [{"charges": "+1/0", "above_valence_band_eV": null, "below_conduction_band_eV": null}], "formation_energy_with_fermi_level_at_valence_band_top_eV": {"+1": -0.78, "0": null}, "formation_energy_with_fermi_level_in_mid_gap_eV": 0.67, "growth_for_these_energies": {"chemical_potentials_from_elements_at_0_K_eV": {"Cl": -1.2, "O": -1.04}, "in_equilibrium_with": ["Cl₂ gas at 1000 K and 1 bar", "solid V₃O₇ from the Materials Project"]}, "unpaired_electrons": {"+1": 0, "0": 1}}, "ground_state": {"method": "r²SCAN+rVV10", "program": "our DFT code", "energy_above_hull_meV_per_atom": 16, "magnetic_order": "none"}, "notes_on_the_results": {"notes": ["Aligned by the mean electrostatic potential, HSE06's valence-band top lies 0.61 eV below r²SCAN+rVV10's, and its conduction-band bottom 0.52 eV above r²SCAN+rVV10's, whose gap is 1.76 eV with the supercell's settings. Unless it is said below, a deep level stays put while those edges move, so its depth changes by that edge's shift.", "The formation energies and levels are from single points in our DFT code with r²SCAN+rVV10, at the same k-point, on the structures that VASP relaxed: the perfect cell's and the defect's at a charge of +1, and also as the trapped electron distorts it. The elements' energies are our DFT code's too, as the chemical potentials are. The structures, the spins, the orbitals that decide which states count and the relaxation that follows a capture are VASP's. So are r²SCAN's own gap and band edges above.", "It isn't known whether the defect can turn negative.", "At a charge of +1, it has 1 V at 2.07 Å, where O had 1 V at 1.56 Å. At a charge of 0 the defect has the localised electron. 36% of its orbital is on one V, with 35% in all on three more V nearby. The first V's 5 bonds to O, of 1.77 to 2.06 Å, change by between −0.02 and +0.03 Å, and its bond to Cl, of 2.07 Å, lengthens by 0.01 Å.", "By these energies the crystal can't form from O₂ at 1000 K and 1 bar (−1.10 eV for O), so the growth that needs the least of that gas is taken, whether or not it is the best.", "The following capture's numbers are only for information, and aren't settled, since the energy of one of its two charges isn't. At a charge of 0 the defect can capture a hole from the valence-band top, which frees 2.66 eV. The atoms then move, by 0.7 amu^½ Å in mass-weighted distance, and give 0.35 eV to phonons, so the emission peaks at 2.31 eV. Of that relaxation, 0.21 eV is the correction for the cell's size, mostly for the ions' polarisation beyond it. The motion and its forces are only those within the cell. By the forces that set off that motion, the phonons' mean energy is 86 meV, and so the Huang–Rhys factor is 4.1. That makes the band 0.41 eV wide at half its height in the cold, and 0.42 eV at 300 K. The two states' parabolas cross 3.8 eV up, which is the classical barrier to capture without light. Any error in HSE06's gap passes into these energies.", "At a charge of −1 the extra electrons spread widely from each of the search's usual starting structures that settled in PBEsol, whose conduction band lies too low. So three distorted starting structures were relaxed again at a k-point where that band lies 0.33 eV higher. None gave a settled structure with those electrons localised in the gap. A DX centre isn't ruled out.", "At a charge of 0 the electron is loosely trapped. In our tests such ones came out up to 1.1 eV deeper than in HSE06, so that charge's energy and levels aren't settled.", "These numbers aren't settled, and are only for information. With the Fermi level at the valence-band top, the formation energy came out at 1.88 eV at a charge of 0. A localised carrier's energy is from an orbital of the distorted cell without it, and moves with its band edge from r²SCAN to HSE06. Counted from the valence-band top, the runs put the level (+1/0) at 2.66 eV.", "With the Fermi level less than 0.78 eV above the valence-band top its energy is below zero, so it would form until it had pushed the Fermi level back.", "The remaining notes are on the crystal's structure and ground state.", "The crystal lies 16 meV per atom above another structure of this formula, one from our own calculations in space group P4/n."]}, "run_times": {"this_property": ["Our DFT code, r²SCAN single point, 2 runs (14 atoms): 8 s (60 k-points) and 17 s (252 k-points) on 4 vCPUs.", "Our DFT code, r²SCAN single point with band energies (14 atoms, 60 k-points, bands at 137 k-points): 7 s on 16 vCPUs (AMD EPYC).", "Our DFT code, r²SCAN single point with band energies, 4 runs (14 atoms): from 6 s (60 k-points, bands at 10 k-points) to 11 s (108 k-points, bands at 4 k-points) on 4 vCPUs, summing to 37 s.", "Our DFT code, HSE06 single point with band energies (14 atoms, 72 k-points, bands at 6 k-points): 93 s on 16 vCPUs (AMD EPYC).", "Our DFT code, r²SCAN DFPT Γ-point phonons, permittivity and Born charges with their ground state (14 atoms, 96 k-points, further k-points of its own for the field's response): 23 s on 16 vCPUs (AMD EPYC).", "pydefect, finite-size charge corrections, 12 runs: 2 to 3 s each on 4 vCPUs (AMD EPYC), summing to 28 s.", "Our DFT code, r²SCAN+rVV10 single point, 3 runs (84 atoms, 1 k-point): from 22 s (charged cell) to 40 s on 4 vCPUs (Intel Xeon), summing to 85 s.", "Our DFT code, r²SCAN+rVV10 single point with band energies, 2 runs (14 atoms, 108 k-points): 12 s (bands at 16 k-points) and 14 s (bands at 4 k-points) on 4 vCPUs (Intel Xeon).", "Its runs, timed or not, include those on the perfect crystal, and any on an element, but not those behind its hull of competing phases."]}}